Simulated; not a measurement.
{"formula": "Ag2Ta4O11", "space_group": "R-3c", "property": "band gap", "method": {"name": "HSE06, without phonons or spin–orbit coupling, but for the values that name the coupling", "program": "dft"}, "notes": ["HSE06's band edges were sought on its k-mesh, at points where the ground state's bands lie at or near their edges, and where its own levels pointed to a narrower gap. So a place that symmetry doesn't fix is usually taken from those bands, and is only rough.", "The change that spin–orbit coupling makes to the gap is from HSE06 made self-consistent with it.", "Coordinates of k are in the reciprocal axes of the conventional cell."], "values": {"band_gap_eV": 4.13, "gap_type": "indirect", "valence_top_at": "near k = (0.14, 0.14, 0)", "conduction_bottom_at": "Γ", "least_direct_gap_eV": 4.2, "least_direct_gap_at": "Γ", "band_gap_with_spin_orbit_eV": 4.1, "least_direct_gap_with_spin_orbit_eV": 4.15}, "measured": ["Measured: band gap 3.9 eV (powder)."], "structure": {"cell": {"a": 6.213, "c": 36.957}, "sites": [["Ag", "12c", 0, 0, 0.1707], ["Ta", "6b", 0, 0, 0], ["Ta", "18e", 0.3635, 0, 0.25], ["O", "12c", 0, 0, 0.0932], ["O", "18e", 0.752, 0, 0.25], ["O", "36f", 0.0347, 0.2768, 0.531]], "relaxed_in": "r²SCAN", "starting_structure": "a calculated one from the Materials Project"}, "ground_state": {"method": "r²SCAN", "program": "dft", "energy_above_hull_meV_per_atom": 0, "band_gap_eV": 2.89, "band_gap_with_spin_orbit_eV": 2.85, "magnetic_order": "none"}, "notes_on_the_results": {"notes": ["At their nearest, the two edges' k-points lie 0.29 Å⁻¹ apart."], "on_the_method": {"known_error": "In our tests on 35 oxides of early transition metals to which it gave over 4 eV, HSE06's gap was always wider than the measured one, mostly an edge of absorption, by 1.0 eV on average."}}, "run_times": {"this_property": ["HSE06 single point with band energies, 2 runs (34 atoms): 43 s (16 k-points, bands at 1 k-point) and 58 s (32 k-points, bands at 2 k-points) on 16 vCPUs (AMD EPYC).", "HSE06+SOC single point with band energies (34 atoms, 16 k-points, bands at 1 k-point): 5.5 min on 16 vCPUs (AMD EPYC).", "Together these used 1.9 vCPU-hours."]}}